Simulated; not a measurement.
{"formula": "SrAs2O6", "space_group": "P6_3/mcm", "property": "Seebeck coefficient against doping and temperature", "of": {"carriers": "electrons"}, "method": {"name": "Boltzmann equation at a constant relaxation time, on r²SCAN's bands with spin–orbit coupling", "program": "The DFT code and BoltzTraP2 26.3.1", "known_error": "In our only tests with gaps over 1 eV in r²SCAN, on three oxides and TiCoSb, whose gaps reach 2.2 eV, it fell short of all 14 measured coefficients, typically by a third. Our checks add no k-points between the lines that a note describes, so a value can occasionally be off by several times what they show, above all where many bands cross near an edge, as in a supercell."}, "notes": ["Each mass is that of one parabolic band with as many electrons and the same conductivity or Seebeck coefficient.", "The values without an axis are for grains of all orientations side by side.", "While one sign of carrier conducts, the coefficient depends on how the relaxation time changes with energy, and not on its length. The second set of values has scattering in proportion to the density of states, which in doped crystals missed measurements by more, nearly always falling short, and sometimes had the wrong sign.", "The highest power factor is sought among the dopings of 10¹⁷ to 10²¹ per cm³ that give the coefficient the carriers' own sign, and leave the Fermi level within 0.5 eV of the gap.", "Doping only moves the Fermi level in the static crystal's bands, which is crude at 10²¹ per cm³. Phonon drag and polarons are left out, and whether the crystal can be so doped or so heated isn't calculated.", "The remaining notes are on the crystal's structure and ground state.", "The gap in r²SCAN is typically 20 to 30% too narrow, by our tests."], "caution": "Some of these results are doubtful; see the notes after them.", "structure": {"cell": {"a": 4.868, "c": 10.926}, "sites": [["Sr", "2a", 0, 0, 0.25], ["As", "4d", "1/3", "2/3", 0], ["O", "12k", 0.3826, 0, 0.0949]], "relaxed_in": "r²SCAN", "starting_structure": "a calculated one from the Materials Project"}, "values": {"net_doping_per_cm3": [1e+18, 1e+19, 1e+20, 1e+21], "seebeck_coefficient_microvolt_per_K": {"300 K": [-402, -211, -68, null], "600 K": [-493, -298, -125, null], "900 K": [-548, -351, -168, null]}, "seebeck_coefficient_with_scattering_by_density_of_states_microvolt_per_K": {"300 K": [-355, -168, -41, null], "600 K": [-442, -248, -83, null], "900 K": [-493, -297, -117, null]}, "seebeck_coefficient_by_axis_microvolt_per_K": {"a": {"300 K": [-402, -211, -69, null], "600 K": [-493, -298, -125, null], "900 K": [-548, -352, -169, null]}, "c": {"300 K": [-401, -211, -68, null], "600 K": [-492, -297, -124, null], "900 K": [-546, -349, -166, null]}}, "conductivity_over_relaxation_time_1e18_per_ohm_m_s": {"300 K": [0.056, 0.56, 5.2, null], "600 K": [0.053, 0.53, 5.0, null], "900 K": [0.051, 0.5, 4.8, null]}, "conductivity_over_relaxation_time_by_axis_1e18_per_ohm_m_s": {"a": {"300 K": [0.062, 0.61, 5.7, null], "600 K": [0.059, 0.58, 5.5, null], "900 K": [0.056, 0.55, 5.3, null]}, "c": {"300 K": [0.045, 0.45, 4.1, null], "600 K": [0.043, 0.42, 4.0, null], "900 K": [0.04, 0.4, 3.8, null]}}, "fermi_level_above_the_conduction_band_bottom_eV": {"300 K": [-0.06, 0.01, 0.15, null], "600 K": [-0.17, -0.04, 0.13, null], "900 K": [-0.3, -0.12, 0.1, null]}, "conductivity_mass_in_electron_masses": {"300 K": [0.5, 0.51, 0.54, null], "600 K": [0.53, 0.53, 0.56, null], "900 K": [0.56, 0.56, 0.59, null]}, "seebeck_mass_in_electron_masses": {"300 K": [0.49, 0.49, 0.5, null], "600 K": [0.5, 0.5, 0.51, null], "900 K": [0.51, 0.51, 0.52, null]}, "highest_power_factor_over_relaxation_time_1e10_W_per_m_K2_s": {"300 K": 2.9, "600 K": 7.8, "900 K": 14}, "doping_at_that_power_factor_per_cm3": {"300 K": 3e+19, "600 K": 8e+19, "900 K": 1e+20}, "seebeck_coefficient_at_that_power_factor_microvolt_per_K": {"300 K": -131, "600 K": -137, "900 K": -142}, "gap_of_these_bands_eV": 4.39}, "ground_state": {"method": "r²SCAN", "program": "dft", "energy_above_hull_meV_per_atom": 0, "magnetic_order": "none"}, "notes_on_the_results": {"notes": ["The bands have a gap of 4.39 eV, against a gap of 4.39 eV without spin–orbit coupling.", "Within 0.3 eV of their bottom, the conduction bands have minima at Γ (one valley).", "The sums count the calculated bands' states within 1.2 eV of the band edges, with BoltzTraP2's limit on the Fermi function's argument (fd._FD_XMAX) set to 60. For the second set, our script finds the mean squared velocity at each energy in bins of 0.005 meV, on up to eight randomly shifted k-meshes.", "BoltzTraP2 interpolated the bands from 216 k-points that symmetry leaves distinct, and misses further points near the edges by about 1 meV. The crystal's lattice planes lie up to 10.9 Å apart, so each k-point near a band edge was put on a line of 16 across the zone, at right angles to those planes. As a check, the sums were repeated with lines of half as many, and with a Fourier series that is smoother from one line to the next, each time with other random shifts. That changes the given tables of Seebeck coefficients and conductivities by 5% or less, with a coefficient's size taken as at least 86 μV/K and at most 500.", "A null Seebeck coefficient at one doping is where the Fermi level would lie over 0.5 eV beyond the gap, which wasn't calculated."]}, "run_times": {"this_property": ["r²SCAN+SOC single point with band energies, 2 runs (18 atoms, 75 k-points): 31 s (bands at 30 k-points) and 73 s (bands at 84 k-points) on 16 vCPUs (Intel Xeon).", "r²SCAN+SOC single point with band energies (18 atoms, 75 k-points, bands at 148 k-points): 2.8 min on 16 vCPUs (Intel Xeon).", "BoltzTraP2, band interpolation and Boltzmann transport, 3 runs (18 atoms, 18 bands): from 14 s (120 irreducible k-points) to 19 s (216 irreducible k-points) on 4 vCPUs (AMD EPYC), summing to 50 s.", "BoltzTraP2, band interpolation and search for valleys (18 atoms, 18 bands, 74 irreducible k-points): 2 s on 4 vCPUs (AMD EPYC).", "Together these used 75 vCPU-minutes."]}}